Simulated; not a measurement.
{"step": "CHCHCHCCH* → CHCHCCH* + CH*", "face": "θ-CuAl₂(001)", "about": "Part of a network of reactions for the thermal atomic layer deposition of CuAl2 on itself. The slab was cut from the crystal at rev-vdW-DF2's lattice (a = 6.044, c = 4.870 Å), and is 7.1 Å thick, with its lowest 55% of atoms held and Al outermost. In rev-vdW-DF2 it had the lowest surface energy of 29 endings of 9 low-index faces that aren't polar, each in its smallest cell, at chemical potentials midway between those of the film's equilibria with its two neighbouring solids. In rev-vdW-DF2's tests of this slab with Cl, CO and an adatom, a finer k-mesh than the energies' moved an energy of adsorption by up to 0.07 eV (5.8%), a wider cell (where the site was the same) by 0.02 eV (1.8%), and more held layers by 0.10 eV (8.0%), where the percentages are of those energies' mean size. The film is taken to be this form of the crystal, though it may grow in another, or be amorphous.", "method": "Plane-wave PAW DFT in our DFT code. rev-vdW-DF2 made the structures and vibrations, from starts that learned potentials proposed, and r²SCAN+rVV10, optB88-vdW and RPBE are single points on those structures. optB88-vdW is close kin to rev-vdW-DF2, so their agreement shows little, and RPBE has no dispersion, so it binds large fragments too weakly. A star marks what is adsorbed. Each fragment is alone in its cell on a clean face, where a film that grows is crowded and rough. Energies are electronic, with no zero-point energy unless they say so. The slab is Al64Cu24, with its lowest 48 atoms held, in a cell of 1.46 nm² by 25 Å, with a dipole correction. Its k-mesh is 3×3 for structures and 3×3 for energies, which are extrapolated from a Gaussian smearing of 0.2 eV. Each energy had a search for lower electronic states. rev-vdW-DF2's also tested for a magnet, and the other methods have spin only where it found one. Wavenumbers are with the slab held still, so by the reduced mass the stretch of a bond to one of its atoms is too low, by up to about half where that atom is much the lighter. Reactants and products are each at their lowest found, and apart, from runs that aren't among those timed here. Atoms count as bonded within 1.22 times the sum of their covalent radii plus 0.1 Å, and hollows of different stacking aren't told apart.", "search": "The learned potential PET-MAD began 18 scans and 40 guesses with the bonds half made, and refined the lowest, which it also tried at 24 other places. Another learned potential climbed from 32 copies of the lowest tops. DFT tried 2 of the lowest paths, and a lower one may exist. Moves between sites and conformers are taken to be faster than the step. One calculator jumped between all these structures, which is the likely cause of any warning on its trajectory's energy.", "known_errors": ["Against 15 barriers of small molecules on Ru, Rh, Ir and NiAl, derived from measurements (three are those of functionals that match molecular beams, one of them RPBE), the mean absolute error was 0.41 eV (46% of the mean size) in rev-vdW-DF2, 0.50 (55%) in r²SCAN+rVV10, 0.35 (39%) in optB88-vdW and 0.16 (18%) in RPBE. On average rev-vdW-DF2 put the 7 from the gas 0.56 eV (77%) too low, the 5 splittings on the surface 0.29 eV (31%) too low and the 3 recombinations 0.28 eV (22%) too high. In rev-vdW-DF2, 29 differences between them of over 0.2 eV (0.87 on average) were 58% off, and 86% had the right sign. So rev-vdW-DF2 missed our pass mark (0.2 eV and 25%, with differences under 50% off and 85% right in sign). RPBE met it. Trends between faces are barely tested. No measured case had a halogen, a precursor or a large ligand, or was on Mo or a silicide.", "A random 162 steps were searched again on PET-MAD alone, about three times as hard and from another seed. In rev-vdW-DF2 its top was over 0.1 eV lower (about 14% of a typical barrier) in 24, and that much higher in 11. Only 10 of the lower ones were converged saddles that lead to the products, and those were at most 0.5 eV lower.", "As a test of the program alone, VASP made r²SCAN+rVV10 single points on the same structures for 1099 steps of smaller fragments without spin. Its barriers differed from our DFT code's by a mean 0.004 eV (0.6% of their mean size), and by at most 0.03."], "outcome": "The top is a saddle that was converged on DFT's forces, with a negative curvature along its mode. DFT relaxations from its two sides gave the structures before and after it. Those could stop at 0.05 eV/Å, so either may be a shelf and no true minimum.", "top_above_the_reactants_eV": {"rev-vdW-DF2": 1.25, "r²SCAN+rVV10": 1.36, "optB88-vdW": 1.23, "RPBE": 1.32, "range": "0.13 eV, 10% of their mean size (0.13 eV without RPBE)"}, "reaction_energy_eV": {"rev-vdW-DF2": 0.14, "r²SCAN+rVV10": 0.2, "optB88-vdW": 0.05, "RPBE": 0.08, "range": "0.15 eV, 128% of their mean size (0.15 eV without RPBE)", "signs": "agree"}, "rates": {"about": "By transition-state theory, at kT/h over the highest in free energy of the top and the two sides, with no tunnelling, diffusion or count of equivalent paths. Where two fragments meet, a constant is per site, and is to be multiplied by both coverages. The adsorbate's atoms vibrate harmonically on a rigid slab, with imaginary modes and those under 50 cm⁻¹ raised to that, which understates the entropy of what is loosely bound.", "°C": [200, 300, 400], "forward": {"rev-vdW-DF2_zero_point_change_to_the_top_eV": -0.11, "rev-vdW-DF2_prefactor_over_the_top_at_300_°C_per_s": "4.0e+12", "log10_rate_constant_per_s": {"rev-vdW-DF2": [0.4, 2.6, 4.1], "r²SCAN+rVV10": [-0.8, 1.6, 3.3], "optB88-vdW": [0.6, 2.7, 4.3], "RPBE": [-0.3, 2.0, 3.6], "range": [1.4, 1.1, 1.0], "range_without_RPBE": [1.4, 1.1, 1.0]}}, "backward": {"rev-vdW-DF2_zero_point_change_to_the_top_eV": -0.02, "rev-vdW-DF2_prefactor_over_the_top_at_300_°C_per_s": "2.0e+12", "log10_rate_constant_per_s": {"rev-vdW-DF2": [0.7, 2.8, 4.2], "r²SCAN+rVV10": [0.1, 2.2, 3.7], "optB88-vdW": [-0.1, 2.1, 3.6], "RPBE": [-0.7, 1.6, 3.2], "range": [1.4, 1.2, 1.0], "range_without_RPBE": [0.8, 0.7, 0.6]}}}, "in_rev-vdW-DF2": {"apart": {"CHCHCHCCH*": "C to 2 Al (×2); C to 1 Al", "CH*": "C to 3 Al", "CHCHCCH*": "C to 2 Al (×2); C to 1 Al"}, "along_the_path": {"before": {"eV_against_the_top_on_the_structures_mesh": -0.32, "parting_C6–C8_Å": 1.57, "bonded": "C to 2 Al (×2); C to 1 Al; C to 3 Al"}, "top": {"eV_against_the_top_on_the_structures_mesh": 0.0, "parting_C6–C8_Å": 2.04, "bonded": "C to 2 Al (×2); C to 1 Al; C to 3 Al"}, "after": {"eV_against_the_top_on_the_structures_mesh": -0.62, "parting_C6–C8_Å": 3.01, "bonded": "C to 2 Al (×2); C to 1 Al; C to 3 Al"}}, "at_the_top": {"bonds_to_the_slab_Å": {"C1–Al(s)": [2.02, 2.04], "C3–Al(s)": [2.0, 2.45], "C6–Al(s)": [1.96], "C8–Al(s)": [2.0, 2.08, 2.11]}, "own_bonds_Å": {"C1–H2": 1.11, "C1–C3": 1.46, "C3–C4": 1.39, "C4–H5": 1.1, "C4–C6": 1.45, "C6–H7": 1.1, "C8–H9": 1.1}, "bader_charge_e": -4.24, "bader_charges_e": {"C1": -1.25, "H2": 0.01, "C3": -0.69, "C4": -0.05, "H5": -0.0, "C6": -0.6, "H7": 0.02, "C8": -1.71, "H9": 0.04}, "work_function_eV": {"clean": 4.06, "with_it": 4.1}, "largest_move_of_a_slab_atom_Å": 0.61, "wavenumbers_cm-1": "305i 185 238 327 345 381 415 448 469 490 547 597 697 723 796 812 885 989 1063 1099 1170 1241 1387 2910 2920 2977 3019", "structure_Å": "C1 0.00 0.00 1.48; H2 0.61 -0.37 2.33; C3 -0.60 1.33 1.58; C4 -0.31 2.39 2.45; H5 0.29 2.19 3.35; C6 -0.74 3.74 2.19; H7 -0.90 4.37 3.07; C8 0.69 4.94 1.37; H9 0.92 5.44 2.33; Al(s) -0.84 -1.31 0.19; Al(s) 1.22 0.76 0.04; Al(s) -1.95 1.70 0.15; Al(s) -1.11 4.45 0.40; Al(s) 0.92 6.45 -0.04; Al(s) 1.95 3.80 0.32"}}, "run_times": ["a search for a fragment's poses with the learned potential PET-MAD (97 atoms): 1,039 s on 16 vCPUs (Intel Xeon).", "a search for a step's saddles with the learned potential PET-MAD (97 atoms): 459 s on 16 vCPUs (AMD EPYC).", "rev-vdW-DF2 search for a saddle and its ends in our DFT code, with the learned potential PET-MAD choosing the steps (97 atoms): 1,849 s on 16 vCPUs (Intel Xeon).", "rev-vdW-DF2 relaxation of a slab in our DFT code (88 atoms): 45 s on 16 vCPUs (AMD EPYC).", "rev-vdW-DF2 single point on a slab in our DFT code, with a search for lower electronic states, 3 runs (88 to 97 atoms): 29 to 252 s each on 16 vCPUs (AMD EPYC).", "r²SCAN+rVV10 single point on a slab in our DFT code, with a search for lower electronic states, 2 runs (88 to 97 atoms): 112 to 147 s each on 16 vCPUs (AMD EPYC).", "optB88-vdW single point on a slab in our DFT code, with a search for lower electronic states, 2 runs (88 to 97 atoms): 32 to 96 s each on 16 vCPUs (AMD EPYC, Intel Xeon).", "RPBE single point on a slab in our DFT code, with a search for lower electronic states, 2 runs (88 to 97 atoms): 34 to 56 s each on 16 vCPUs (AMD EPYC).", "searches for saddles and their ends with a learned potential, and not DFT (97 atoms): 21 s on one shared H100.", "rev-vdW-DF2 force constants of an adsorbate by finite differences in our DFT code, 2 runs (97 atoms): 626 to 686 s each on 16 vCPUs (AMD EPYC)."]}